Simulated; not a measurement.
{"formula": "Na6CuCl8", "space_group": "I4/mmm", "property": "magnetic ground state among collinear orders", "method": {"name": "r²SCAN", "program": "dft", "known_error": "On insulators without a U in our tests, it told rightly whether a magnet has a net moment or is an antiferromagnet in 124 of 135, missed measured ordered moments by 0.4 μB on average, and gave an order to 9 of 22 that really have none. Its competing phases and elements may have used any of our builds. Put on one zero, their energies agreed within 0.13 meV per atom in nine of ten, but about one magnetic run in fifty ended in another state."}, "notes": ["The moments are spins alone, and a site's is that within a sphere whose radius is about 0.4 of its atom's shortest bond.", "A label such as Cl3 counts that element's sites, in the structure's order."], "caution": "Some of these results are doubtful; see the notes after them.", "values": {"magnetic_order": "antiferromagnetic", "kind_of_order_is_decided_in_this_method": true, "net_moment_μB_per_formula_unit": 0.0, "site_moments_μB": {"Cu": [0.62, -0.62], "Cl3": [0.04, -0.04], "Cl2": [0.08, -0.08]}, "list_of_orders": [{"order": "the ground state's order (spins opposed in 2/3 of the Cu–Cu pairs at 7.85 Å)", "energy_meV_per_magnetic_atom": -16.7}, {"order": "parallel spins", "energy_meV_per_magnetic_atom": 0}, {"order": "spins opposed in half of the Cu–Cu pairs at 7.85 Å", "energy_meV_per_magnetic_atom": 11.5}, {"order": "no moments", "energy_meV_per_magnetic_atom": 233}]}, "structure": {"cell": {"a": 7.888, "c": 11.02}, "sites": [["Na", "4c", 0, 0.5, 0], ["Na", "8f", 0.25, 0.25, 0.25], ["Cu", "2a", 0, 0, 0], ["Cl", "4d", 0, 0.5, 0.25], ["Cl", "4e", 0, 0, 0.2087], ["Cl", "8h", 0.231, 0.231, 0]], "relaxed_in": "r²SCAN", "starting_structure": "a calculated one from the Alexandria database"}, "ground_state": {"method": "r²SCAN", "program": "dft", "energy_above_hull_meV_per_atom": 21}, "notes_on_the_results": {"notes": ["By their coarse meshes of k-points, the list's energies can be several meV off.", "The crystal's relaxation began in space group Fm-3m with 15 atoms in the primitive cell, and didn't keep that symmetry.", "Spins are opposed in all of the Cu–Cu pairs at 7.84 Å and in none at 7.89 Å. The spins form alternating (001) layers, 5.5 Å apart. In the usual cubic axes of the undistorted crystal, they are (100) layers. With its spins parallel, the net moment is 1.00 μB per formula unit, which counts the spin outside the spheres too.", "This is the lowest state found from eight collinear starts. The list's distances and energies, per Cu, are from rougher runs with fewer k-points, on the structure to which parallel spins first relaxed. With the two compared states relaxed and with the full k-points, this state lies 1.1 meV per Cu below parallel spins. In the list, the states at 0, +11.5 and +233 are metals.", "The starting structure's symmetry leaves electrons in a partly filled degenerate level, which this order's lower symmetry splits. Parallel spins weren't found with the same distortion, so the small difference between the two may hold more than a coupling of the spins.", "Without a U, the gap in r²SCAN of a compound with moments on an open d shell can be several times too narrow."]}}